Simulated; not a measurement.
{"formula": "ZnSb2O4", "space_group": "P4_2/mbc", "property": "point defect", "of": {"defect": "Sb vacancy"}, "method": {"name": "r²SCAN supercell at one k-point, searched from several starting structures in PBEsol, corrected for its size, and set against HSE06's band edges", "program": "VASP 6.6.1, with our DFT code for the band edges and the permittivity, and pydefect 0.10.1 for the correction"}, "notes": ["Charges from +3 to −3 were calculated, in a supercell of 56 atoms whose images lie 10.4 Å apart. There, at one mean-value k-point, away from Γ, VASP relaxed 37 defect structures with PBEsol, and then, with r²SCAN, the best at each charge that the defect held. A relaxation stops, often at its first step in the second functional, once it is predicted to gain under 4 meV more in the first or 8 meV in the second, and that gain is counted. One that runs out of steps may have up to 50 meV left. The size correction (after Kumagai and Oba) uses a static permittivity of 10.3 to 11.8 by axis.", "Only the nearest neighbours are listed, so longer bonds may be left out.", "The remaining notes are on the crystal's structure and ground state.", "The gap in r²SCAN is typically 20 to 30% too narrow, by our tests."], "caution": "Some of these results are doubtful; see the notes after them.", "structure": {"cell": {"a": 8.559, "c": 5.949}, "sites": [["Zn", "4d", 0, 0.5, 0.25], ["Sb", "8h", 0.1633, 0.1782, 0], ["O", "8g", 0.1806, 0.6806, 0.25], ["O", "8h", 0.138, 0.4043, 0]], "relaxed_in": "r²SCAN", "starting_structure": "a measured one from the Crystallography Open Database"}, "values": {"stable_charges": null, "transition_levels": null, "formation_energy_with_fermi_level_at_valence_band_top_eV": null, "formation_energy_with_fermi_level_in_mid_gap_eV": null}, "ground_state": {"method": "r²SCAN", "program": "our DFT code", "energy_above_hull_meV_per_atom": 0, "magnetic_order": "none"}, "notes_on_the_results": {"notes": ["The band edges are HSE06's, by our DFT code, 3.6 eV apart. Aligned by the mean electrostatic potential, HSE06's valence-band top lies 0.43 eV below r²SCAN's, and its conduction-band bottom 0.18 eV above r²SCAN's, whose gap is 3.02 eV with the supercell's settings. These values leave out spin–orbit coupling, which hardly changes the ground state's gap. Unless it is said below, a deep level stays put while those edges move, so its depth changes by that edge's shift.", "The defect's levels aren't settled, since at a charge of +3, +1, −1 and −2 the whole cell rearranged. Started from the same rearrangement, the perfect supercell gains nothing that matters in PBEsol, so the rearrangement is the defect's own, and reaches too far for this cell.", "The study goes on without counting those runs of the defect, so none of the numbers below is settled. That leaves no calculated state at a charge of +3, though one there may be stable. It may lie far lower, so any formation energy below may be far too high, and any charge beyond those that were calculated is a guess. As the Fermi level rises through the gap, the defect's charge goes from +2 to −2, then −3. (+2/−2) isn't settled: at a charge of +1, a state that holds its electron may be missing. Whatever that state's energy, the charges +2 and 0 cross 1.18 eV above the valence-band top and 2.45 eV below the conduction-band bottom. (−2/−3) lies 1.82 eV above the valence-band top and 1.81 eV below the conduction-band bottom: its hole traps itself on and around one Sb (one with 4 O neighbours). That comes from the closed shell's own orbital, counted from the band edge, which avoids the self-interaction that spreads such a carrier. This level moves with that edge, so HSE06's shift is no part of its depth. In our tests a carrier that spreads this far over its neighbours came out 0.2 to 0.3 eV too deep in a cell of the usual size.", "At a charge of −3, its 3 nearest O (at first 1.95 to 2.00 Å away) move by 0.2 to 0.6 Å outwards. At a charge of +2, with one unpaired electron and 93% of the atoms' spin on two O, one O atom nearby moves 2.8 Å, and then has 2 Sb at 1.92 to 2.05 Å, and two O have formed a bond of 1.33 Å. At a charge of −2 the defect has the trapped hole. 26% of its orbital is on one Sb, with 44% in all on three O nearby. The Sb's 4 bonds to O, of 1.95 to 2.54 Å, shorten by between 0.02 and 0.39 Å. The Sb moves 0.19 Å relative to those neighbours.", "Formation energy, not settled: 4.24 eV with the Fermi level in mid-gap (3.49 eV at the valence-band top and −1.20 eV at the conduction-band bottom), under the conditions of growth that favour the defect most, with a chemical potential, counted from the element at 0 K, of −0.47 eV for Sb, in equilibrium with solid Zn₇Sb₂O₁₂ and solid ZnSb₂O₆ from the Materials Project. Under the conditions that favour it least, it costs 0.47 eV more. Where the energy is below zero, the defect would form until it had moved the Fermi level.", "At a charge of −2 the defect can capture an electron from the conduction-band bottom, which frees 1.81 eV. Its luminescence isn't settled, since its levels aren't, so these numbers are only for information. The atoms then move, by 3.7 amu^½ Å in mass-weighted distance, and give 0.92 eV to phonons, so the emission peaks at 0.88 eV. Of that relaxation, 0.33 eV is the correction for the cell's size, mostly for the ions' polarisation beyond it. The motion and its forces are only those within the cell. By the forces that set off that motion, the phonons' mean energy is 56 meV, and so the Huang–Rhys factor is 17. That makes the band 0.54 eV wide at half its height in the cold, and 0.60 eV at 300 K. The two states' parabolas cross 0.21 eV up, which is the classical barrier to capture without light. Any error in HSE06's gap passes into these energies.", "At a charge of +3, +1, −1 and −2 at least one starting structure didn't settle, or rearranged the whole cell, and is left out. At a charge of −1 or above, the vacancy's holes can bond the anions around it in many ways. So further starting structures brought those anions together, or moved one towards the empty site. The most promising new structures, if any, were also relaxed in r²SCAN, and count where it finds them clearly lower. A still lower one isn't ruled out.", "These further numbers aren't settled. States at a charge of +3, +1, −1 and −2 aren't counted, since the whole cell rearranged. If they are counted, then by r²SCAN's own states, at +3, +2, +1, 0, −1, −2 and −3, without the trapped one, (+2/+1) lies 0.57 eV inside the valence band, (+3/+1) lies 0.10 eV above the valence-band top, (+1/−1) lies 1.32 eV above the valence-band top, (−1/−3) lies 1.56 eV below the conduction-band bottom and the uncounted state at a charge of −2 misses being stable by 0.56 eV. The formation energy in mid-gap is then 3.74 eV, under the conditions of growth that favour the defect most.", "The remaining notes are on the crystal's structure and ground state.", "Learned potentials relaxed some other structures of this formula and put them higher, and DFT didn't calculate them, so one may still be lower."], "on_the_method": {"known_error": "This sort of defect wasn't checked systematically, but donors' levels deeper than 0.1 eV were 0.4 eV from measured ones on average, and anion vacancies' 0.6 eV; formation energies were 0.5 eV off for Schottky and Frenkel pairs, nearly all in halides, and a like calculation of neutral oxygen vacancies was 0.8 eV off."}}, "run_times": {"this_property": ["Our DFT code, r²SCAN single point (28 atoms, 24 k-points): 15 s on 4 vCPUs (AMD EPYC).", "Our DFT code, HSE06 single point with band energies (28 atoms, 16 k-points, bands at 2 k-points): 1.8 min on 16 vCPUs (AMD EPYC).", "Our DFT code, r²SCAN single point with band energies (28 atoms, 54 k-points, bands at 4 k-points): 21 s on 4 vCPUs (AMD EPYC).", "Our DFT code, r²SCAN DFPT Γ-point phonons, permittivity and Born charges with their ground state (28 atoms, 24 k-points, further k-points of its own for the field's response): 74 s on 16 vCPUs (AMD EPYC).", "pydefect, finite-size charge corrections, 49 runs: 1 to 3 s each on 4 vCPUs (AMD EPYC), summing to 99 s.", "Its runs, timed or not, include those on the perfect crystal, and any on an element, but not those behind its hull of competing phases."]}}